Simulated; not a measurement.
{"material": "amorphous SiO₂/largely crystalline HfO₂ with an oxide layer of 50% Tc and 50% Yb", "family": "dipole layers between amorphous silica and largely crystalline hafnia", "design": {"dopant": "Tc", "codopant": "Yb", "share": 50}, "added_cations_1e14_per_cm2": {"Tc": 3.63, "Yb": 3.63}, "method": "Learned potentials made this structure. NEP89 quenched the two films, and PET-MAD relaxed them, and then, with every mass set to 25 u, melted the middle of the stack at 5000 K, held it at 3200 K for 4.5 ps, cooled it to 1400 K in 9 ps and then to 100 K, and relaxed it. r²SCAN in VASP at 420 eV (PAW, Γ point, dipole correction) then relaxed it for up to 12 steps, towards 0.12 eV/Å. Atoms tagged 0 stayed where the potentials put them, and those tagged 2 moved as one body. A threshold shift is the vacuum step of a blank, which is the same stack with a layer of HfO₂, less this stack's. The learned potential is poor for open 4f shells, so it melted Lu in place of Yb, and only the DFT relaxation tells the two apart. There Yb is trivalent, with its 4f electrons held in the core, so their levels are left out of the gap. In trials with Tc alone, no chain of bonds joined the silica to the hafnia in 8 of 11 cells. The shift of such a cell is that of two separate faces with the oxide between them, and not of a bonded gate stack. Our DFT code has no PAW file of Eu, Gd or Yb with 4f in the core, so VASP calculated these cells. The undoped ones are our DFT code's.", "check_against_measurements": "This method missed its check: for six elements, differences between mean shifts were 0.32 V off, where 0.25 was allowed and predicting no change gives 0.44. That supports a large change's direction, and not its size. The other quantities are unchecked. No measured shift was compared for Tc. No measured shift was compared for Yb.", "limits": "There is no silicon channel, gate metal or fixed charge, and the layer was put at the interface by hand. The potentials have no explicit long-range electrostatics. PET-MAD's energies favour large dipoles more than r²SCAN's do, so it probably exaggerates differences between layers. The slab's free faces can set its gap. The melt's height is fixed by an assumed volume for each oxide, which the added thickness mostly repeats.", "note": "This is one small glass. Its step scatters from glass to glass by 0.6 to 1.2 V, depending on the layer, so only the mean of many is a prediction. A state's shares are of its weight inside VASP's PAW spheres, and another division would give other shares.", "zero_of_the_shifts": "The blank only adds HfO₂ to HfO₂, which should shift nothing, yet its vacuum step lies 0.26 ± 0.05 V from that of the stack with no layer, for an unknown cause. So the zero of these shifts is unsure by about that much, and those from the blank were mostly more negative than the measured ones.", "left_out_of_the_mean_because": "the gap was under 0.2 eV", "r2SCAN": {"vacuum_step_hafnia_less_silica_eV": 1.541, "slab_gap_eV": 0.096, "highest_filled_state_shares": {"Si": 0.0, "O": 0.93, "Hf": 0.07, "Tc": 0.0, "Yb": 0.0}, "lowest_empty_state_shares": {"Si": 0.0, "O": 0.4, "Hf": 0.01, "Tc": 0.58, "Yb": 0.0}, "threshold_shift_V": -2.702, "largest_force_left_eV_per_angstrom": 0.433, "dopants": {"Tc": {"effective_coordination_number": 3.91, "oxygen_bond_angstrom": 1.71, "share_of_its_oxygens_on_Si": 0.06, "share_of_its_oxygens_on_Hf": 0.38}, "Yb": {"effective_coordination_number": 5.48, "oxygen_bond_angstrom": 2.244, "share_of_its_oxygens_on_Si": 0.41, "share_of_its_oxygens_on_Hf": 0.64}}, "Si_O_Si_bridges": 44, "oxygens_on_one_Si": 8, "O_O_bonds": 0}, "structure_from_the_learned_potentials": {"cell_angstrom": [10.5, 10.5, 31.0], "elements": "Si Si O O Si O Si O Si Si O O O O O O Si O O Si O O Si O O O O O Si O O O O Si O O Si Si O O Si O Si Si O O Si Si O O O O O O Si O O O O O O O Si O O Si O Si Si O O Si O O O O O O Hf O Hf O O O Hf O O O O O O O Hf O O Hf O O O Hf O Hf Hf Hf Hf O Hf O Hf Hf O Hf O O O O O Hf O O Hf Hf O O Hf Hf O O O O O O O O O Hf Hf O O O Hf O Hf Hf O Tc O O Tc O O Yb O O O O O Tc O O O Yb Tc Yb O O O Yb O O O O", "tags": "0101000011100001110111100100111111100110000111000101011000111001111011102221111221112111112212221111212212212112212121122121211112111222112111121111111111111111111111111111", "positions_angstrom": [[4.026, 0.804, 6.137], [7.734, 3.696, 12.053], [7.85, 9.579, 5.291], [7.638, 6.446, 9.975], [6.425, 9.243, 6.048], [7.815, 1.216, 8.504], [9.622, 6.257, 5.966], [5.628, 2.714, 8.784], [4.82, 8.045, 10.718], [2.643, 2.6, 10.926], [1.446, 3.568, 11.42], [0.784, 2.546, 5.446], [5.471, 4.987, 5.497], [0.204, 5.222, 5.265], [9.85, 6.064, 7.584], [5.538, 7.849, 9.271], [6.834, 2.01, 9.581], [2.002, 9.552, 13.061], [6.724, 6.075, 7.558], [6.33, 6.441, 9.041], [10.308, 4.389, 9.653], [3.743, 3.56, 10.295], [10.41, 3.301, 10.899], [9.876, 7.841, 5.619], [8.093, 5.905, 5.456], [4.691, 9.524, 11.366], [2.8, 4.302, 5.385], [1.184, 4.244, 7.458], [7.292, 6.624, 11.558], [6.091, 0.983, 10.573], [1.347, 6.618, 9.036], [2.163, 1.699, 9.58], [6.862, 2.873, 13.144], [4.694, 3.986, 9.077], [5.408, 5.282, 9.673], [3.598, 0.368, 7.67], [8.024, 10.09, 8.414], [1.85, 7.911, 9.894], [5.764, 7.21, 11.751], [4.524, 2.376, 5.981], [1.084, 0.961, 5.749], [5.212, 10.276, 5.664], [9.383, 9.387, 5.86], [8.466, 9.254, 11.511], [9.354, 3.704, 12.071], [2.86, 1.401, 11.963], [1.238, 4.073, 5.846], [2.177, 0.593, 8.459], [4.113, 4.438, 7.638], [5.382, 0.799, 13.25], [6.049, 7.687, 5.65], [1.835, 9.586, 9.372], [2.629, 0.649, 5.268], [8.367, 9.501, 9.906], [5.882, 2.11, 14.23], [6.734, 9.429, 7.65], [9.28, 9.691, 7.466], [1.032, 0.646, 7.337], [7.471, 3.154, 10.528], [10.267, 1.725, 10.646], [0.958, 8.093, 11.255], [10.432, 10.447, 5.167], [4.257, 4.004, 6.08], [7.181, 9.866, 12.252], [7.309, 5.232, 12.326], [1.382, 8.068, 12.884], [9.715, 9.898, 12.315], [0.467, 5.274, 8.478], [5.815, 0.088, 11.865], [8.416, 7.699, 11.981], [0.137, 7.749, 13.799], [6.55, 6.152, 5.963], [5.493, 9.837, 25.021], [7.959, 8.418, 23.678], [2.943, 9.961, 25.134], [1.23, 1.416, 19.178], [2.591, 1.114, 16.214], [0.171, 1.289, 23.068], [3.481, 3.006, 16.497], [10.466, 9.988, 25.177], [9.795, 1.414, 24.824], [10.398, 8.38, 19.011], [0.283, 8.268, 23.191], [6.311, 4.32, 18.945], [9.562, 4.751, 24.691], [9.389, 0.099, 17.765], [6.91, 6.428, 16.872], [9.615, 3.724, 14.573], [8.249, 3.814, 17.057], [0.34, 4.83, 23.16], [3.054, 6.618, 25.062], [7.983, 4.566, 23.507], [5.73, 1.573, 21.033], [0.558, 3.077, 24.97], [8.428, 6.444, 25.152], [6.714, 10.022, 23.451], [4.314, 2.491, 14.574], [6.626, 1.943, 15.632], [5.383, 5.049, 23.008], [9.52, 9.289, 14.429], [5.522, 1.362, 23.215], [2.782, 9.576, 20.07], [4.198, 8.3, 24.572], [1.888, 3.073, 23.445], [6.069, 8.356, 15.981], [2.711, 8.327, 23.158], [1.599, 10.024, 23.528], [4.992, 6.334, 20.106], [4.25, 1.114, 24.825], [0.235, 1.223, 20.968], [2.172, 7.591, 20.466], [9.62, 8.093, 24.729], [0.368, 6.504, 25.033], [5.434, 8.282, 22.849], [2.788, 4.865, 23.217], [6.672, 1.407, 19.137], [5.775, 1.804, 25.833], [6.414, 2.778, 17.563], [6.482, 10.194, 21.425], [8.645, 3.024, 25.533], [6.924, 6.392, 23.634], [2.843, 2.71, 19.841], [8.034, 0.934, 24.103], [0.978, 5.808, 18.672], [4.317, 5.001, 24.726], [6.061, 4.735, 21.016], [7.095, 6.437, 21.595], [2.892, 4.901, 15.234], [8.8, 5.924, 18.877], [3.474, 3.078, 24.895], [1.366, 10.151, 21.435], [4.599, 9.05, 19.646], [4.459, 3.333, 20.825], [5.546, 6.83, 25.008], [2.728, 1.209, 23.303], [1.681, 6.528, 23.464], [7.902, 10.243, 18.985], [9.614, 6.125, 16.308], [6.006, 4.357, 25.512], [1.51, 2.908, 21.325], [0.793, 0.303, 17.346], [2.299, 9.653, 18.179], [5.987, 8.031, 20.773], [6.835, 2.871, 24.593], [4.229, 4.708, 12.831], [0.615, 7.034, 19.778], [3.318, 7.545, 10.444], [2.981, 3.96, 18.234], [10.175, 2.18, 14.846], [9.022, 0.6, 20.47], [5.161, 4.104, 16.614], [4.752, 5.721, 18.092], [6.492, 9.706, 17.353], [4.633, 7.616, 17.176], [3.734, 0.924, 20.319], [8.977, 0.971, 14.49], [4.58, 9.656, 15.339], [3.684, 5.792, 13.976], [7.494, 8.437, 19.622], [7.884, 8.524, 15.06], [4.571, 1.805, 17.69], [4.33, 10.128, 17.453], [8.386, 5.555, 17.292], [3.237, 0.489, 14.215], [10.202, 6.459, 21.072], [2.546, 6.931, 13.14], [6.958, 2.997, 21.504], [1.039, 0.198, 11.383], [0.437, 9.896, 15.617], [5.023, 6.655, 14.581], [0.236, 2.218, 16.498], [1.039, 1.819, 13.84]]}, "structure_after_r2SCAN": {"cell_angstrom": [10.5, 10.5, 31.0], "elements": "Si Si O O Si O Si O Si Si O O O O O O Si O O Si O O Si O O O O O Si O O O O Si O O Si Si O O Si O Si Si O O Si Si O O O O O O Si O O O O O O O Si O O Si O Si Si O O Si O O O O O O Hf O Hf O O O Hf O O O O O O O Hf O O Hf O O O Hf O Hf Hf Hf Hf O Hf O Hf Hf O Hf O O O O O Hf O O Hf Hf O O Hf Hf O O O O O O O O O Hf Hf O O O Hf O Hf Hf O Tc O O Tc O O Yb O O O O O Tc O O O Yb Tc Yb O O O Yb O O O O", "tags": "0101000011100001110111100100111111100110000111000101011000111001111011102221111221112111112212221111212212212112212121122121211112111222112111121111111111111111111111111111", "positions_angstrom": [[4.026, 0.804, 6.137], [7.741, 3.684, 12.04], [7.85, 9.579, 5.291], [7.65, 6.437, 9.977], [6.425, 9.243, 6.048], [7.815, 1.216, 8.504], [9.622, 6.257, 5.966], [5.628, 2.714, 8.784], [4.827, 8.05, 10.682], [2.66, 2.585, 10.909], [1.458, 3.547, 11.409], [0.784, 2.546, 5.446], [5.471, 4.987, 5.497], [0.204, 5.222, 5.265], [9.85, 6.064, 7.584], [5.564, 7.851, 9.246], [6.837, 2.015, 9.576], [2.075, 9.475, 13.012], [6.724, 6.075, 7.558], [6.347, 6.436, 9.042], [10.324, 4.386, 9.649], [3.741, 3.573, 10.287], [10.426, 3.284, 10.881], [9.876, 7.841, 5.619], [8.093, 5.905, 5.456], [4.7, 9.528, 11.31], [2.8, 4.302, 5.385], [1.184, 4.244, 7.458], [7.3, 6.615, 11.564], [6.09, 0.986, 10.551], [1.356, 6.62, 8.995], [2.185, 1.726, 9.542], [6.867, 2.834, 13.097], [4.698, 3.986, 9.079], [5.418, 5.28, 9.666], [3.598, 0.368, 7.67], [8.024, 10.09, 8.414], [1.848, 7.922, 9.856], [5.762, 7.203, 11.722], [4.524, 2.376, 5.981], [1.084, 0.961, 5.749], [5.212, 10.276, 5.664], [9.383, 9.387, 5.86], [8.484, 9.242, 11.503], [9.361, 3.692, 12.034], [2.902, 1.377, 11.923], [1.238, 4.073, 5.846], [2.177, 0.593, 8.459], [4.113, 4.438, 7.638], [5.389, 0.764, 13.228], [6.049, 7.687, 5.65], [1.834, 9.592, 9.344], [2.629, 0.649, 5.268], [8.388, 9.49, 9.892], [5.895, 2.07, 14.204], [6.734, 9.429, 7.65], [9.28, 9.691, 7.466], [1.032, 0.646, 7.337], [7.476, 3.166, 10.504], [10.292, 1.711, 10.61], [0.959, 8.078, 11.213], [10.432, 10.447, 5.167], [4.257, 4.004, 6.08], [7.184, 9.858, 12.201], [7.321, 5.221, 12.322], [1.4, 8.016, 12.835], [9.728, 9.867, 12.327], [0.467, 5.274, 8.478], [5.815, 0.083, 11.837], [8.425, 7.69, 11.976], [0.164, 7.698, 13.758], [6.55, 6.152, 5.963], [5.497, 9.808, 24.929], [7.963, 8.389, 23.586], [2.947, 9.932, 25.042], [1.23, 1.413, 19.065], [2.578, 1.113, 16.18], [0.176, 1.252, 22.972], [3.523, 2.974, 16.45], [10.47, 9.96, 25.085], [9.799, 1.385, 24.732], [10.439, 8.288, 18.97], [0.291, 8.231, 23.104], [6.357, 4.261, 18.864], [9.566, 4.723, 24.599], [9.41, 0.025, 17.655], [6.972, 6.388, 16.833], [9.55, 3.56, 14.486], [8.266, 3.784, 16.939], [0.352, 4.786, 23.084], [3.058, 6.589, 24.97], [7.987, 4.537, 23.415], [5.743, 1.534, 20.954], [0.562, 3.048, 24.879], [8.432, 6.415, 25.06], [6.718, 9.993, 23.359], [4.321, 2.434, 14.532], [6.656, 1.898, 15.588], [5.408, 4.986, 22.92], [9.544, 9.211, 14.45], [5.526, 1.333, 23.123], [2.814, 9.498, 20.03], [4.202, 8.272, 24.48], [1.892, 3.044, 23.353], [6.097, 8.315, 15.995], [2.715, 8.298, 23.066], [1.603, 9.995, 23.436], [5.046, 6.282, 20.022], [4.254, 1.085, 24.733], [0.276, 1.21, 20.889], [2.236, 7.516, 20.365], [9.624, 8.064, 24.637], [0.372, 6.475, 24.941], [5.442, 8.258, 22.753], [2.792, 4.837, 23.125], [6.705, 1.35, 19.044], [5.779, 1.776, 25.741], [6.458, 2.76, 17.524], [6.514, 10.165, 21.333], [8.649, 2.995, 25.441], [6.928, 6.364, 23.542], [2.876, 2.672, 19.746], [8.038, 0.905, 24.011], [1.047, 5.732, 18.545], [4.321, 4.972, 24.634], [6.076, 4.702, 20.963], [7.112, 6.389, 21.512], [2.892, 4.796, 15.103], [8.852, 5.806, 18.827], [3.478, 3.049, 24.803], [1.4, 10.137, 21.342], [4.626, 8.983, 19.61], [4.484, 3.283, 20.722], [5.55, 6.801, 24.916], [2.732, 1.18, 23.211], [1.685, 6.499, 23.372], [7.966, 10.198, 18.944], [9.694, 6.108, 16.282], [6.01, 4.328, 25.421], [1.564, 2.862, 21.23], [0.823, 0.254, 17.327], [2.331, 9.619, 18.141], [6.039, 7.996, 20.703], [6.839, 2.842, 24.501], [4.293, 4.658, 12.773], [0.693, 6.931, 19.679], [3.329, 7.564, 10.368], [3.017, 3.921, 18.146], [10.117, 2.025, 14.759], [9.074, 0.561, 20.383], [5.201, 4.079, 16.53], [4.821, 5.673, 18.012], [6.522, 9.661, 17.321], [4.673, 7.579, 17.165], [3.764, 0.872, 20.136], [8.896, 0.832, 14.444], [4.592, 9.638, 15.368], [3.678, 5.727, 13.89], [7.541, 8.392, 19.546], [7.9, 8.435, 15.028], [4.614, 1.802, 17.609], [4.41, 10.129, 17.513], [8.458, 5.512, 17.229], [3.263, 0.418, 14.249], [10.321, 6.317, 20.974], [2.546, 6.831, 13.011], [6.971, 2.944, 21.401], [1.045, 0.212, 11.45], [0.503, 9.888, 15.533], [4.962, 6.599, 14.564], [0.216, 2.123, 16.38], [0.931, 1.644, 13.676]]}, "run_times": ["melt and quench of 2 cells with the learned potential PET-MAD, 64 runs (172 atoms): 3,918 to 6,129 s each on 4 vCPUs (AMD EPYC).", "r²SCAN relaxation in VASP, 125 runs (172 atoms): 1,512 to 23,569 s each on 16 vCPUs (AMD EPYC, Intel Xeon).", "HSE06 single point in VASP, 4 runs (172 atoms): 1,584 to 2,868 s each on 16 vCPUs (AMD EPYC).", "r²SCAN relaxation in VASP, with no result as it passed its time limit, 2 runs: 24,004 s each on 16 vCPUs (AMD EPYC)."]}